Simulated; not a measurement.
{"material": "amorphous In₅₉Al₃₂Zn₉ oxide", "nominal_atomic_percent": {"Al": 13.03, "In": 24.03, "O": 59.27, "Zn": 3.67}, "how_its_cells_were_made": "The learned potential PET-MAD-S 1.6 cooled 6 melts of about 100 atoms (starting temperature 3300 to 3800 K) at 72 to 83 K/ps, with its pressure corrected to DFT's, to 45% of their starting temperature, and then to 300 K in a few ps. VASP, in r²SCAN+rVV10 without spin, then relaxed each glass's atoms and volume at 0 K. Springs kept the hot anions from pairing. So fast a quench leaves more disorder than a real glass has, and the composition may really crystallise or unmix.", "cell": "Number 6 of 6. One cell's values scatter about the glass's.", "atoms_in_the_cell": {"Al": 13, "In": 23, "O": 58, "Zn": 4}, "structure": {"method": "A learned potential's quench, last relaxed in r²SCAN+rVV10 by our DFT code.", "cubic_cell_side_angstrom": 10.729, "positions_angstrom": {"Al": [[4.64, 1.94, 6.17], [6.91, 10.46, 9.39], [4.36, 4.85, 10.03], [9.94, 6.15, 7.73], [4.56, 5.89, 6.7], [6.87, 2.42, 10.39], [5.73, 10.52, 1.18], [3.26, 8.8, 2.18], [9.73, 6.95, 0.41], [1.73, 6.37, 10.0], [10.19, 8.16, 5.07], [0.1, 3.72, 2.62], [0.48, 10.02, 7.36]], "In": [[9.43, 10.36, 10.41], [1.15, 3.23, 0.05], [7.12, 3.79, 5.08], [1.54, 2.79, 7.31], [2.53, 1.07, 2.05], [10.71, 9.91, 2.64], [4.05, 1.54, 9.42], [5.58, 9.68, 4.26], [9.09, 2.78, 8.32], [7.62, 7.63, 8.72], [2.01, 7.04, 6.76], [10.43, 1.54, 5.0], [7.35, 6.95, 5.12], [2.58, 4.13, 4.31], [8.25, 1.27, 2.73], [4.91, 6.06, 2.45], [8.16, 4.53, 2.04], [8.04, 10.46, 6.61], [2.17, 9.76, 10.09], [2.46, 10.41, 5.21], [5.23, 2.79, 2.88], [4.86, 9.41, 7.4], [7.76, 8.38, 2.15]], "O": [[9.79, 4.45, 7.24], [9.92, 9.39, 6.35], [8.37, 9.6, 8.66], [1.06, 0.81, 6.59], [7.24, 2.65, 1.37], [3.08, 7.11, 2.39], [6.08, 7.64, 3.34], [3.54, 2.39, 7.55], [8.53, 5.15, 4.46], [0.37, 2.69, 8.98], [3.0, 5.29, 6.04], [5.8, 0.83, 10.4], [0.02, 6.74, 6.03], [1.83, 9.08, 6.69], [8.16, 1.25, 9.67], [5.88, 8.58, 9.09], [8.98, 1.6, 6.58], [4.8, 5.36, 8.37], [1.32, 0.61, 3.74], [5.11, 6.03, 0.35], [2.57, 4.78, 10.18], [6.76, 1.97, 4.11], [4.58, 1.03, 2.0], [10.06, 4.12, 1.09], [4.1, 7.59, 6.72], [0.73, 8.35, 3.82], [0.92, 3.3, 5.43], [9.32, 6.71, 9.44], [8.78, 8.0, 4.03], [3.89, 2.52, 4.68], [8.29, 6.47, 1.33], [8.34, 6.8, 7.03], [3.77, 4.32, 2.62], [1.53, 2.88, 2.09], [9.9, 0.68, 1.39], [6.07, 2.86, 6.63], [6.28, 0.26, 7.8], [5.12, 3.25, 10.1], [5.97, 5.53, 5.77], [4.43, 0.16, 5.84], [0.37, 10.02, 9.11], [3.62, 9.54, 3.7], [9.7, 8.65, 1.05], [7.56, 3.74, 9.34], [2.79, 7.75, 9.89], [0.67, 6.55, 0.67], [1.91, 9.75, 1.46], [3.58, 10.37, 8.76], [4.57, 9.19, 1.05], [6.77, 10.31, 2.68], [9.58, 2.86, 3.49], [7.24, 9.68, 0.35], [0.75, 5.1, 3.53], [0.94, 6.31, 8.42], [2.36, 1.38, 10.65], [6.36, 4.62, 3.06], [9.29, 0.03, 4.08], [6.65, 8.99, 5.89]], "Zn": [[10.27, 4.86, 5.28], [4.69, 7.79, 10.38], [6.14, 4.0, 8.12], [1.2, 6.76, 2.63]]}}, "density": {"method": "The volume that VASP's r²SCAN+rVV10 gave after the learned potential's quench.", "known_error": "It was 4% from the measured density (root mean square) in 45 oxide glasses and dense films.", "g_per_cm3": 5.62}, "thermal_conductivity": {"method": "Calculated by the harmonic theory of Allen and Feldman, in r²SCAN+rVV10 without spin, by our plane-wave PAW DFT code. That relaxed the cell's atoms again at its volume, to 0.003 eV/Å, and found its force constants by perturbation theory, at 500 eV and Γ. They were interpolated to 4×4×4 wavevectors, with the long-ranged forces of the Born charges. A mode's diffusivity sums its couplings to the others by the heat flux, and we gave that sum's delta function a Gaussian's standard deviation of 1.2 meV, which is four spacings of the lower half of the modes. The modes have Bose–Einstein statistics, and the structure is frozen at every temperature. Anharmonicity, the long free paths of sound waves, any electrons' heat and a film's interfaces are left out.", "known_error": "It usually reads low, and it failed its check on films. For about 55 bulk oxide glasses at room temperature, it gave a median 0.8 of the measured value, and 0.65 to 1.1 for eight in ten. About a quarter of those were measured as diffusivities, which we multiplied by our own heat capacities. For 19 oxide and nitride films the median was 0.8 too, but that range was 0.5 to 1.6, and it predicted the changes between one laboratory's films no better than assuming none. In–Zn and In–Ga–Zn oxides read 0.45 to 0.75, and no oxide of Hf or Zr could be checked. Other temperatures are nearly unchecked, and the cold values can be much lower still, as Si₃N₄'s was at 100 K.", "at_300_k_w_per_m_k": 0.728, "along_x_y_and_z_at_300_k_w_per_m_k": [0.798, 0.683, 0.704], "by_temperature_w_per_m_k": {"100 K": 0.395, "150 K": 0.524, "200 K": 0.616, "250 K": 0.681, "300 K": 0.728, "400 K": 0.787, "500 K": 0.819, "600 K": 0.839}}, "dielectric_response": {"method": "Perturbation theory in r²SCAN+rVV10 by our DFT code, on a shifted 2×2×2 mesh, with the ions' part from the harmonic modes at Γ. One soft mode can dominate that part in a cell.", "known_error": "These weren't themselves checked against measurements. In 356 oxide cells both constants were a median 2% above those of a method in VASP, whose static constant erred by about 25% against measured oxides. That one was 1.6 to 1.8 times too high for five of nine films with much La or Zr, and only 0.4 to 0.6 of the four highest measured constants, those of Nb₂O₅, SrTa₂O₆, LaLuO₃ and a bismuth borate.", "electronic_dielectric_constant": 3.82, "static_dielectric_constant": 12.1, "mean_born_charges_e": {"Al": 2.75, "In": 3.18, "O": -2.02, "Zn": 2.14}}, "run_times": ["r²SCAN+rVV10 relaxation, perturbation theory with a field and Allen–Feldman sums in our DFT code (98 atoms): 457 s on 16 vCPUs (AMD EPYC)."]}